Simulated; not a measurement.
{"formula": "Y8AuGe3Te4", "space_group": "R-3m", "property": "plasma frequency and Fermi velocity", "method": {"name": "r²SCAN+rVV10", "program": "The DFT code and BoltzTraP2 26.3.1", "known_error": "In our tests on 28 metals, its plasma frequencies missed the measured ones by 13% in the median and were mostly too high, most of all in the magnets Fe and FeSn, at 1.7 and 2.6 times the measured."}, "notes": ["BoltzTraP2 interpolated the bands from 146 irreducible k-points. The sums over the Fermi surface are at 300 K, without spin–orbit coupling. The plasma frequency is Drude's, unscreened. All electrons are taken to have one mean free path λ, which isn't calculated. Correlations that make electrons heavier are left out."], "structure": {"cell": {"a": 8.44, "c": 21.277}, "sites": [["Y", "6c", 0, 0, 0.2604], ["Y", "18h", 0.1634, 0.8366, 0.592], ["Au", "3a", 0, 0, 0], ["Ge", "9e", 0.5, 0, 0], ["Te", "3b", 0, 0, 0.5], ["Te", "9d", 0.5, 0, 0.5]], "relaxed_in": "r²SCAN+rVV10", "starting_structure": "a calculated one from the Alexandria database"}, "values": {"plasma_frequency_eV": 1.94, "rms_fermi_velocity_1e5_m_per_s": 2.92, "resistivity_times_mean_free_path_1e-16_ohm_m2": 40.1, "lowest_plasma_frequency_eV": 1.81, "highest_plasma_frequency_eV": 2.17, "resistivity_times_mean_free_path_along_best_axis_1e-16_ohm_m2": 31.7, "resistivity_times_mean_free_path_along_worst_axis_1e-16_ohm_m2": 46.3}, "ground_state": {"method": "r²SCAN+rVV10", "program": "dft", "energy_above_hull_meV_per_atom": 51, "magnetic_order": "none"}, "notes_on_the_results": {"notes": ["The plasma frequency is 1.81 eV in the ab plane and 2.17 along c, with a root mean square of 1.94. On their own k-mesh, these sums have 0.46 states per eV and atom at the Fermi level.", "The resistivity times λ is 46.3 × 10⁻¹⁶ Ω m² in the ab plane and 31.7 along c, with a harmonic mean of 40.1."]}, "run_times": {"this_property": ["r²SCAN+rVV10 single point with band energies, 5 runs (16 atoms, 5×5×5 k-mesh): from 13 s (bands at 32 k-points) to 58 s (bands at 146 k-points) on 16 vCPUs, summing to 2.9 min.", "BoltzTraP2, band interpolation and Boltzmann transport, 3 runs (16 atoms, 7 bands): from 2 s (32 irreducible k-points) to 2 s (146 irreducible k-points) on 4 vCPUs (AMD EPYC), summing to 6 s.", "Together these used 47 vCPU-minutes."]}}